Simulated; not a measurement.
{"formula": "Ba2YSbO6", "space_group": "Fm-3m", "property": "point defect", "of": {"defect": "Y on Sb's site"}, "method": {"name": "r²SCAN supercell at one k-point, searched from several starting structures in PBEsol, relaxed in VASP, given its energies by single points in our DFT code, corrected for its size, and set against HSE06's band edges", "program": "VASP 6.6.1 for the supercells' structures, with our DFT code for their energies, our DFT code for the band edges and the permittivity, and pydefect 0.10.1 for the correction", "known_error": "This sort of defect wasn't checked systematically, but donors' levels deeper than 0.1 eV were 0.4 eV from measured ones on average, and anion vacancies' 0.6 eV, and localised holes were up to 0.8 eV too deep; formation energies were 0.5 eV off for Schottky and Frenkel pairs, nearly all in halides, and a like calculation of neutral oxygen vacancies was 0.8 eV off. All those tests but the oxygen vacancies' had VASP's energies for the supercells, and not our DFT code's. The cells weren't relaxed again in our DFT code, which would usually change the energies only slightly. A capture's relaxation and emission peak are more sensitive to that."}, "notes": ["The remaining notes are on the crystal's structure and ground state.", "The gap in r²SCAN is typically 20 to 30% too narrow, by our tests."], "caution": "Some of these results are doubtful; see the notes after them.", "values": {"host_band_gap_eV": 5.72, "stable_charges": [0, -1, -2], "transition_levels": [{"charges": "0/-1", "above_valence_band_eV": null, "below_conduction_band_eV": null}, {"charges": "-1/-2", "above_valence_band_eV": 1.15, "below_conduction_band_eV": 4.57, "kind": "hole localised at the defect"}], "formation_energy_with_fermi_level_at_valence_band_top_eV": {"+1": null, "0": null, "-1": 4.04, "-2": 5.19}, "formation_energy_with_fermi_level_in_mid_gap_eV": -0.53, "growth_for_these_energies": {"favours_the_defect": "most", "chemical_potentials_from_elements_at_0_K_eV": {"Y": -8.1, "Sb": -5.83}, "in_equilibrium_with": ["O₂ gas at 1000 K and 1 bar", "solid Ba₄YSbO₈ (structure by analogy)", "solid BaY₂O₄ from the Materials Project"]}, "opposite_growth": {"chemical_potentials_from_elements_at_0_K_eV": {"Y": -7.6, "Sb": -0.75}, "in_equilibrium_with": ["solid Ba₄Sb₂O₉ (structure by analogy)", "solid Ba₂Sb₂O₅ from the Materials Project", "solid BaSb₂O₆ from the Materials Project"], "adds_to_formation_energy_eV": 4.58}, "unpaired_electrons": {"0": null, "-1": 1, "-2": 0}, "capture_of_a_carrier": {"charge_before": -1, "captures": "electron", "zero_phonon_line_eV": 4.57, "relaxation_energy_eV": 1.18, "mean_phonon_energy_meV": 47, "huang_rhys_factor": 24.8, "classical_barrier_to_nonradiative_capture_eV": 2.45, "emission_peak_if_radiative_eV": 3.39, "emission_width_at_300_K_eV": 0.65}}, "structure": {"cell": {"a": 8.434}, "sites": [["Ba", "8c", 0.25, 0.25, 0.25], ["Y", "4a", 0, 0, 0], ["Sb", "4b", 0.5, 0.5, 0.5], ["O", "24e", 0.2639, 0, 0]], "relaxed_in": "r²SCAN", "starting_structure": "a calculated one from the Materials Project"}, "ground_state": {"method": "r²SCAN", "program": "our DFT code", "energy_above_hull_meV_per_atom": 0, "magnetic_order": "none"}, "notes_on_the_results": {"notes": ["Charges from +2 to −2 were calculated, in a supercell of 60 atoms whose images lie 10.3 Å apart. There, at one mean-value k-point, away from Γ, VASP relaxed 13 defect structures with PBEsol, and then, with r²SCAN, the best at each charge that the defect held. A relaxation stops, often at its first step in the second functional, once it is predicted to gain under 4 meV more in the first or 8 meV in the second, and that gain is counted. One that runs out of steps may have up to 50 meV left. The size correction (after Kumagai and Oba) uses a static permittivity of 22.", "Aligned by the mean electrostatic potential, HSE06's valence-band top lies 0.79 eV below r²SCAN's, and its conduction-band bottom 0.27 eV above r²SCAN's, whose gap is 4.67 eV with the supercell's settings. These values leave out spin–orbit coupling, which hardly changes the ground state's gap. Unless it is said below, a deep level stays put while those edges move, so its depth changes by that edge's shift.", "The formation energies and levels are from single points in our DFT code with r²SCAN, at the same k-point, on the structures that VASP relaxed: the perfect cell's and the defect's at charges of +1, 0, −1 and −2, and also as the trapped hole distorts it. The elements' energies are our DFT code's too, as the chemical potentials are. The structures, the spins, the orbitals that decide which states count and the relaxation that follows a capture are VASP's. So are r²SCAN's own gap and band edges above, and the energy by which the perfect crystal traps a carrier, which therefore compares only roughly with the energies here.", "The level (0/−1) isn't settled, since if the localised hole comes out too deep, it comes out too near the valence band. At the level (−1/−2) the hole is localised on a pair of O that were 3.13 Å apart. Its energy is taken from the orbital that it empties, in the distorted cell with that orbital filled, since r²SCAN would spread it out, and moves with the valence-band top from r²SCAN to HSE06. It isn't known whether the defect can turn positive.", "At a charge of −2, it has 6 O at 2.20 Å, where Sb had 6 O at 1.99 Å. At a charge of 0, it has 6 O at 2.10 to 2.28 Å, where Sb had 6 O at 1.99 Å, and 2 O atoms have moved 0.9 Å off their sites. At a charge of −1 the defect has the localised hole. It is shared by two O, which close from 3.13 to 2.57 Å and hold 38% of its orbital each.", "At a charge of −1 the defect can capture an electron from the conduction-band bottom, which frees 4.57 eV. The atoms then move, by 3.8 amu^½ Å in mass-weighted distance, and give 1.18 eV to phonons, so the emission peaks at 3.39 eV. Of that relaxation, 0.36 eV is the correction for the cell's size, mostly for the ions' polarisation beyond it. The motion and its forces are only those within the cell. By the forces that set off that motion, the phonons' mean energy is 47 meV, and so the Huang–Rhys factor is 25. That makes the band 0.56 eV wide at half its height in the cold, and 0.65 eV at 300 K. The two states' parabolas cross 2.4 eV up, which is the classical barrier to capture without light. Any error in HSE06's gap passes into these energies. Stiff modes rule the phonons' mean energy, so the Huang–Rhys factor is a lower bound. The electron is taken from its band's edge, though by this method it first traps itself in this crystal, by 0.74 eV, which would lower the zero-phonon line by as much. In our tests in GaN, this method's emission peaks were 0.15 to 0.9 eV too low.", "By this method a hole also traps itself in the perfect crystal, by 0.37 eV, so no more than the rest of its depth binds it to the defect.", "O₂ is taken as no richer than at 1000 K and 1 bar, and all else is at 0 K. With the Fermi level near enough to the conduction-band bottom its energy is below zero, so it would form until it had pushed the Fermi level back.", "At a charge of +1, where it isn't stable, the last carriers may be the band's own, which only so small a cell holds near the defect. The charge −1 is stable by only 0.04 eV, which is within this method's error, so it may not be stable at all. This Y has no valence electron left to give once the defect's charge is −2, so at 0 the further holes are on the host's atoms, some of which may have formed a new bond. Only the nearest neighbours are listed, so longer bonds may be left out. Where Y has a partly filled d shell, its levels are less sure, since r²SCAN misplaces such a shell. HSE06 often makes so wide a gap too narrow, by a few tenths of an eV or, in the widest, by over 2 eV, so levels may lie further from one edge or both than is given, and one just inside the true gap may be missed. The edges' error also passes into the formation energies of charged states, and of those with a shallow or localised carrier.", "With two or more holes, this defect may have a lower structure than the search found, since two O atoms can then bond, and not every pair was tried. So the values that this is likeliest to change aren't given, and the others are for the structures that were found."]}, "run_times": {"this_property": ["Our DFT code, HSE06 single point with band energies (10 atoms, 4×4×4 k-mesh, bands at 1 k-point): 16 s on 16 vCPUs (AMD EPYC).", "Our DFT code, r²SCAN single point with band energies, 2 runs (10 atoms, 5×5×5 k-mesh): 8 s (bands at 4 k-points) and 17 s (bands at 16 k-points) on 4 vCPUs (Intel Xeon).", "Our DFT code, r²SCAN DFPT Γ-point phonons, permittivity and Born charges with their ground state (10 atoms, 4×4×4 k-mesh, further k-points of its own for the field's response): 40 s on 4 vCPUs (AMD EPYC).", "pydefect, finite-size charge corrections, 21 runs: 2 to 3 s each on 4 vCPUs (AMD EPYC), summing to 45 s.", "Our DFT code, r²SCAN single point, 6 runs (60 atoms, 1 k-point): from 6 s to 79 s (spin-polarised, charged cell) on 4 vCPUs (Intel Xeon), summing to 4.3 min.", "Its runs, timed or not, include those on the perfect crystal, and any on an element, but not those behind its hull of competing phases."]}}